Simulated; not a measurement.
{"formula": "Y2Mo4O15", "space_group": "P2_1/c", "property": "point defect", "of": {"defect": "Y vacancy"}, "method": {"name": "r²SCAN supercell at one k-point, searched from several starting structures in PBEsol, corrected for its size, and set against HSE06's band edges", "program": "VASP 6.6.1, with our DFT code for the band edges and the permittivity, and pydefect 0.10.1 for the correction"}, "notes": ["Charges from +3 to −3 were calculated, in a supercell of 84 atoms whose images lie 11.0 Å apart. There, at one mean-value k-point, away from Γ, VASP relaxed 74 defect structures with PBEsol, and then, with r²SCAN, the best at each charge that the defect held. A relaxation stops, often at its first step in the second functional, once it is predicted to gain under 4 meV more in the first or 8 meV in the second, and that gain is counted. One that runs out of steps may have up to 50 meV left. The size correction (after Kumagai and Oba) uses a static permittivity of 8.0 to 9.1 by axis.", "Only the nearest neighbours are listed, so longer bonds may be left out.", "The remaining notes are on the crystal's structure and ground state.", "In a wide-gap oxide of Ti, V, Nb, Ta, Mo or W, the gap in r²SCAN is typically 0 to 15% below the measured edge of absorption, by our tests."], "caution": "Some of these results are doubtful; see the notes after them.", "values": {"stable_charges": null, "transition_levels": null, "formation_energy_with_fermi_level_at_valence_band_top_eV": null, "formation_energy_with_fermi_level_in_mid_gap_eV": null}, "structure": {"cell": {"a": 6.818, "b": 9.605, "c": 10.587, "beta": 105.27}, "sites": [["Y", "4e", 0.2892, 0.0231, 0.7246], ["Mo", "4e", 0.1196, 0.0962, 0.1551], ["Mo", "4e", 0.4195, 0.7435, 0.9893], ["O", "2a", 0, 0, 0], ["O", "4e", 0.0523, 0.0292, 0.2914], ["O", "4e", 0.1108, 0.2227, 0.6461], ["O", "4e", 0.2557, 0.6352, 0.3843], ["O", "4e", 0.2814, 0.6529, 0.0821], ["O", "4e", 0.3767, 0.0567, 0.1812], ["O", "4e", 0.3802, 0.168, 0.9006], ["O", "4e", 0.4791, 0.1266, 0.6039]], "relaxed_in": "r²SCAN", "starting_structure": "a measured one from the Crystallography Open Database"}, "ground_state": {"method": "r²SCAN", "program": "our DFT code", "energy_above_hull_meV_per_atom": 0, "magnetic_order": "none"}, "notes_on_the_results": {"notes": ["The band edges are HSE06's, by our DFT code, 4.8 eV apart. Aligned by the mean electrostatic potential, HSE06's valence-band top lies 0.69 eV below r²SCAN's, and its conduction-band bottom 0.35 eV above r²SCAN's, whose gap is 3.76 eV with the supercell's settings. Unless it is said below, a deep level stays put while those edges move, so its depth changes by that edge's shift.", "The defect's levels aren't settled, since at a charge of +3 the whole cell rearranged. Started from the same rearrangement, the perfect supercell gains nothing that matters in PBEsol, so the rearrangement is the defect's own, and reaches too far for this cell.", "The study goes on without counting those runs of the defect, so none of the numbers below is settled. As the Fermi level rises through the gap, the defect's charge goes from +3 to +2, then +1, then 0, then −1, then −2, then −3. (+3/+2) lies 0.77 eV above the valence-band top and 4.03 eV below the conduction-band bottom. (+2/+1) lies 0.89 eV above the valence-band top and 3.91 eV below the conduction-band bottom. (+1/0) lies 1.57 eV above the valence-band top and 3.22 eV below the conduction-band bottom. (0/−1) lies 2.15 eV above the valence-band top and 2.64 eV below the conduction-band bottom. (−1/−2) lies 2.21 eV above the valence-band top and 2.59 eV below the conduction-band bottom. (−2/−3) lies 2.31 eV above the valence-band top and 2.48 eV below the conduction-band bottom: its hole traps itself on a pair of O that were 2.69 Å apart. That comes from the closed shell's own orbital, counted from the band edge, which avoids the self-interaction that spreads such a carrier. This level moves with that edge, so HSE06's shift is no part of its depth.", "At a charge of −3, its 7 nearest O (at first 2.26 to 2.36 Å away) move by 0.1 to 0.3 Å outwards. At a charge of −1, one O atom nearby moves 2.6 Å, and then has 1 O at 1.47 Å, while one other O atom moves 2.5 Å towards the site. At a charge of 0, with one unpaired electron and 86% of the atoms' spin on two O, one O atom nearby moves 2.7 Å, into the empty site, and then has 1 O at 1.34 Å, while one other O atom moves 2.5 Å towards the site. At a charge of +1, one O atom nearby moves 2.3 Å towards the site, and then has 1 Mo at 1.69 Å, while one other O atom moves 2.1 Å, and 3 atoms have between them formed 2 O–O bonds of 1.42 to 1.45 Å. At a charge of +2, with one unpaired electron and 77% of the atoms' spin on four O, one O atom nearby moves 2.4 Å towards the site, and then has 1 Mo at 1.69 Å, while one other O atom moves 2.1 Å, and 3 atoms have between them formed 2 O–O bonds of 1.36 to 1.39 Å. At a charge of −2 the defect has the trapped hole. It is shared by two O, which close from 2.69 to 2.42 Å and hold 51% and 40% of its orbital.", "Formation energy, not settled: 5.55 eV with the Fermi level in mid-gap (2.83 eV at the valence-band top and −1.65 eV at the conduction-band bottom), under the conditions of growth that favour the defect most, with a chemical potential, counted from the element at 0 K, of −9.16 eV for Y, in equilibrium with O₂ gas at 1000 K and 1 bar and solid MoO₃ (structure by analogy). Under the conditions that favour it least, it costs 0.98 eV more. Where the energy is below zero, the defect would form until it had moved the Fermi level.", "At a charge of −2 the defect can capture an electron from the conduction-band bottom, which frees 2.48 eV. Its luminescence isn't settled, since its levels aren't, so these numbers are only for information. The atoms then move, by 4.7 amu^½ Å in mass-weighted distance, and give 1.42 eV to phonons, so the emission peaks at 1.06 eV. Of that relaxation, 0.27 eV is the correction for the cell's size, mostly for the ions' polarisation beyond it. The motion and its forces are only those within the cell. By the forces that set off that motion, the phonons' mean energy is 65 meV, and so the Huang–Rhys factor is 22. That makes the band 0.72 eV wide at half its height in the cold, and 0.78 eV at 300 K. The two states' parabolas cross 0.20 eV up, which is the classical barrier to capture without light. Any error in HSE06's gap passes into these energies.", "At a charge of +3 and +1 at least one starting structure didn't settle, or rearranged the whole cell, and is left out. At a charge of −1 or above, the vacancy's holes can bond the anions around it in many ways. So further starting structures brought those anions together, or moved one towards the empty site. The most promising new structures, if any, were also relaxed in r²SCAN, and count where it finds them clearly lower. A still lower one isn't ruled out.", "These further numbers aren't settled. Another state at a charge of +3 isn't counted, since the whole cell rearranged. If it is counted, then by r²SCAN's own states, at +3, +2, +1, 0, −1, −2 and −3, without the trapped one, (+3/+2) lies 0.84 eV above the valence-band top."], "on_the_method": {"known_error": "This sort of defect wasn't checked systematically, but donors' levels deeper than 0.1 eV were 0.4 eV from measured ones on average, and anion vacancies' 0.6 eV; formation energies were 0.5 eV off for Schottky and Frenkel pairs, nearly all in halides, and a like calculation of neutral oxygen vacancies was 0.8 eV off."}}, "run_times": {"this_property": ["Our DFT code, r²SCAN single point (42 atoms, 20 k-points): 65 s on 4 vCPUs (Intel Xeon Platinum 8259CL).", "Our DFT code, HSE06 single point with band energies (42 atoms, 12 k-points, bands at 2 k-points): 2.4 min on 32 vCPUs (AMD EPYC).", "Our DFT code, r²SCAN single point with band energies (42 atoms, 36 k-points, bands at 4 k-points): 15 s on 16 vCPUs (AMD EPYC).", "Our DFT code, r²SCAN DFPT Γ-point phonons, permittivity and Born charges with their ground state (42 atoms, 20 k-points, further k-points of its own for the field's response): 2.8 min on 16 vCPUs (AMD EPYC).", "pydefect, finite-size charge corrections, 89 runs: 2 to 8 s each on 4 vCPUs, summing to 3.6 min.", "Its runs, timed or not, include those on the perfect crystal, and any on an element, but not those behind its hull of competing phases."]}}